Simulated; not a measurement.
{"material": "amorphous HfSiO₄", "defect": "C in place of O", "method": "These results are calculated by density functional theory, in the hybrid HSE06 unless a key names another functional. The film is modelled by 6 periodic cells, with no surface, which were chosen from 8 for a low energy, a wide gap and few dangling bonds. First the learned potential PET-MAD-S 1.6 quenched them from the melt at about 70 K/ps, with springs to keep hot anions from pairing. r²SCAN then aged each by keeping whichever of over 100 local disturbances lowered it, and r²SCAN+rVV10 relaxed it to zero stress. Plain r²SCAN then relaxed its atoms once more. Each site is a random O atom of a cell. The film only relaxes about the defect, and isn't melted or annealed with it, so an impurity that was there during growth may be bonded otherwise. Our plane-wave PAW DFT code relaxed each charge at fixed volume and spin, first in r²SCAN (500 eV) from distorted starts and from the neighbouring charges' structures, and then in HSE06 (450 eV) from the best of those, at Γ. Spin–orbit coupling and zero-point motion are left out. Charged cells have Kumagai and Oba's correction, and vertical levels that of Gake et al., both in our own code, with the film's dielectric constants from perturbation theory in r²SCAN, at Γ in one to three of its cells.", "known_error": "In our tests, mostly on vacancies, H and main-group guests in oxides and nitrides, a site's thermodynamic level in HSE06 moved by 0.05 eV in VASP at the same structures (root mean square), by 0.2 in a cell four times as large, and by 0.2 with 60% more starts, which moved a mean of six sites by 0.1. Most hardly moved, and a few by 1 eV or more. Those starts moved HSE06's vertical levels by 0.4 eV, and formation energies in both HSE06 and r²SCAN by 0.2, apart from two sites in Si₃N₄. Where we compared them, HSE06's gaps of such cells lay from about 1.5 eV under measured ones (SiO₂ and AlN) to about 1 over (Nb₂O₅), so whether a level near an edge is in a real film's gap isn't settled.", "check_against_measurements": "In HSE06, eleven vertical levels in amorphous oxides were 0.9 eV from measured absorption, photoemission and detrapping energies (root mean square), which misses our bar of 0.6, though an absorption also has the attraction that these leave out. The error in a change was 1.2 eV, against 2.1 for predicting none. HSE06's thermodynamic levels in two silicate glasses failed against redox potentials in melts: under 80% of pairs were in order, and changes were worse than predicting none. A melt compensates each charge and these cells don't, and the errors follow the defect's charge, by about 1 eV for each unit.", "definitions": "A level is the Fermi level at which two relaxed charges are equal in energy, whatever barrier lies between them. A vertical level keeps the atoms of its first charge, and has no attraction between electron and hole. Each method's edges are its own highest filled and lowest empty levels of the same cell with nothing added. They can be tail states, and they and the film's own traps can lie on the miscoordinated atoms that a fast quench leaves. U is the level at which a charge gains an electron less that at which it loses one. It is given only at sites where every carrier is on or beside the defect, so its mean needn't be the difference of the mean levels. A carrier counts as spread if under about half of it lies in a sphere of 15 atoms' volume. So small a cell can't hold a shallow, hydrogen-like state. A state with no unpaired electron is spin-restricted. Each method has its own state of each charge, which is the lowest that it found, except that one with a spread carrier has to be 0.7 eV lower to count, and one with a carrier trapped elsewhere 0.5 eV. Charges that weren't tried can be lower, as the film itself can trap further carriers. A bond is any contact within 0.45 Å of the covalent radii's sum that no third atom bridges at over 80°. Formation energies have the Fermi level at the method's own valence edge, and exchange atoms with graphite and O₂ molecules. They leave out what the glass itself gained, where undoing the defect shows a gain. An atom's spin or share is that in its Voronoi cell.", "charges_tried": ["+2", "+1", "0", "−1", "−2"], "site": "3 of 6", "place_angstrom": [10.49, 8.63, 8.75], "bonds_of_the_O_that_was_there_in_r2scan": "Hf at 2.06, Hf at 2.09, Hf at 2.14 Å", "the_host_cells_atoms_by_number_of_bonds_in_r2scan": {"Hf": {"5": 3, "6": 9, "7": 6}, "O": {"2": 35, "3": 35, "4": 2}, "Si": {"4": 18}}, "structure_before_relaxing_made_from_the_r2scan_host": {"lattice_angstrom": [[11.518, -0.113, 0.34], [-0.113, 11.461, 0.199], [0.34, 0.199, 11.289]], "positions_angstrom": {"Hf1": [7.66, 9.2, 2.18], "Hf2": [6.88, 6.23, 3.73], "Hf3": [9.66, 10.24, 7.6], "Hf4": [7.88, 3.55, 4.8], "Hf5": [10.28, 5.76, 9.98], "Hf6": [1.87, 8.16, 2.47], "Hf7": [10.61, 1.58, 5.61], "Hf8": [9.3, 8.92, 10.45], "Hf9": [7.27, 6.75, 11.38], "Hf10": [7.3, 0.22, 5.04], "Hf11": [2.53, 3.62, 5.85], "Hf12": [1.2, 1.51, 1.29], "Hf13": [2.42, 6.29, 8.42], "Hf14": [11.29, 7.45, 7.28], "Hf15": [5.84, 5.38, 6.86], "Hf16": [1.48, 0.86, 7.5], "Hf17": [9.59, 0.59, 2.69], "Hf18": [4.98, 1.98, 6.75], "O19": [6.54, 9.59, 6.0], "O20": [5.34, 0.03, 6.17], "O21": [5.98, 5.49, 8.83], "O22": [7.21, 1.67, 10.68], "O23": [5.86, 9.75, 2.57], "O24": [10.62, 7.07, 11.47], "O25": [10.53, 7.1, 2.91], "O26": [0.44, 6.56, 8.76], "O27": [6.72, 6.99, 5.91], "O28": [11.37, 9.42, 6.47], "O29": [9.76, 3.47, 5.84], "O30": [6.53, 2.09, 5.36], "O31": [7.47, 4.14, 2.76], "O32": [2.27, 10.68, 8.38], "O33": [4.5, 3.94, 6.6], "O34": [4.78, 9.69, 8.24], "O35": [9.92, 5.5, 7.9], "O36": [4.1, 11.14, 3.84], "O37": [10.92, 6.75, 5.5], "O38": [9.6, 9.0, 1.24], "O39": [0.94, 3.48, 1.36], "O40": [8.79, 10.44, 9.35], "O41": [4.07, 6.64, 6.83], "O42": [8.59, 7.06, 9.86], "O43": [3.47, 5.2, 9.66], "O44": [3.64, 10.18, 10.57], "O45": [4.86, 0.98, 9.79], "O46": [3.94, 9.11, 5.83], "O47": [4.98, 6.28, 3.23], "O48": [0.95, 9.36, 3.75], "O49": [2.9, 8.11, 9.14], "O50": [2.88, 7.24, 4.4], "O51": [5.47, 6.03, 11.29], "O52": [6.28, 4.71, 4.91], "O53": [9.72, 2.86, 8.24], "O54": [4.51, 0.02, 1.01], "O55": [0.67, 8.42, 0.95], "O56": [7.76, 8.18, 4.07], "O57": [0.88, 2.35, 5.79], "O58": [3.36, 9.27, 2.07], "O59": [7.47, 6.99, 1.95], "O60": [11.11, 0.34, 1.5], "O61": [1.78, 7.71, 6.72], "O62": [3.01, 4.6, 4.2], "O63": [3.63, 1.87, 4.95], "O64": [3.06, 2.02, 7.4], "O65": [8.87, 5.54, 4.36], "O66": [5.37, 3.51, 10.48], "O67": [1.83, 4.95, 7.04], "O68": [8.08, 4.77, 0.2], "O69": [8.18, 10.69, 3.71], "O70": [2.5, 6.3, 2.16], "O71": [0.56, 1.94, 8.87], "O72": [9.82, 1.42, 10.4], "O73": [8.67, 0.18, 6.36], "O74": [10.81, 3.91, 10.33], "O75": [2.63, 1.03, 11.13], "O76": [8.84, 8.62, 6.59], "O77": [10.95, 2.26, 3.45], "O78": [10.83, 11.32, 4.65], "O79": [7.52, 8.84, 11.43], "O80": [8.19, 11.25, 1.25], "O81": [11.07, 0.33, 7.19], "O82": [8.67, 1.66, 4.22], "O83": [1.79, 11.28, 5.4], "O84": [9.98, 4.26, 1.9], "O85": [8.54, 2.22, 1.32], "O86": [6.26, 2.34, 8.23], "O87": [11.47, 4.84, 3.86], "O88": [7.74, 4.32, 6.9], "O89": [2.12, 1.01, 2.9], "Si90": [3.19, 7.68, 5.93], "Si91": [7.57, 8.34, 5.68], "Si92": [10.4, 6.05, 4.17], "Si93": [11.27, 3.71, 2.73], "Si94": [9.3, 4.13, 7.3], "Si95": [10.69, 7.78, 1.45], "Si96": [8.47, 3.89, 1.51], "Si97": [5.95, 2.17, 9.79], "Si98": [3.33, 9.64, 9.08], "Si99": [4.42, 10.41, 2.42], "Si100": [5.05, 9.92, 6.68], "Si101": [5.02, 5.05, 10.07], "Si102": [3.41, 5.94, 3.43], "Si103": [0.46, 10.37, 4.87], "Si104": [4.0, 0.22, 10.91], "Si105": [8.57, 1.3, 11.39], "Si106": [2.99, 0.63, 4.18], "Si107": [10.66, 2.5, 9.55], "C108": [10.49, 8.63, 8.75]}}, "gap_in_hse06_ev": 6.04, "gap_in_r2scan_ev": 4.88, "levels": [{"charges": "+2/+1", "above_valence_edge_in_hse06_ev": 2.65, "below_conduction_edge_in_hse06_ev": 3.39, "above_valence_edge_in_r2scan_ev": 1.81}, {"charges": "+1/0", "above_valence_edge_in_hse06_ev": 3.22, "below_conduction_edge_in_hse06_ev": 2.81, "above_valence_edge_in_r2scan_ev": 2.45}, {"charges": "0/−1", "above_valence_edge_in_hse06_ev": 3.24, "below_conduction_edge_in_hse06_ev": 2.8, "above_valence_edge_in_r2scan_ev": 2.36}, {"charges": "−1/−2", "above_valence_edge_in_hse06_ev": 4.02, "below_conduction_edge_in_hse06_ev": 2.02, "above_valence_edge_in_r2scan_ev": 3.2}], "vertical_levels": [{"from_charge": "+2", "to_charge": "+1", "above_valence_edge_in_hse06_ev": 4.26, "below_conduction_edge_in_hse06_ev": 1.77}, {"from_charge": "+1", "to_charge": "+2", "above_valence_edge_in_hse06_ev": 1.09, "below_conduction_edge_in_hse06_ev": 4.95}, {"from_charge": "+1", "to_charge": "0", "above_valence_edge_in_hse06_ev": 4.86, "below_conduction_edge_in_hse06_ev": 1.18}, {"from_charge": "0", "to_charge": "+1", "above_valence_edge_in_hse06_ev": 1.78, "below_conduction_edge_in_hse06_ev": 4.25}, {"from_charge": "−1", "to_charge": "0", "above_valence_edge_in_hse06_ev": 1.53, "below_conduction_edge_in_hse06_ev": 4.51}, {"from_charge": "−1", "to_charge": "−2", "above_valence_edge_in_hse06_ev": 5.12, "below_conduction_edge_in_hse06_ev": 0.92}, {"from_charge": "−2", "to_charge": "−1", "above_valence_edge_in_hse06_ev": 2.98, "below_conduction_edge_in_hse06_ev": 3.06}], "u_by_charge_in_hse06_ev": {"+1": 0.57, "0": 0.01, "−1": 0.78}, "states_in_hse06": [{"charge": "+2", "unpaired_electrons": 0, "carriers": "on or beside the defect", "lowest_of_the_charges_tried_at_fermi_levels": "below 2.65 eV", "formation_energy_in_r2scan_ev": 4.37, "correction_included_in_hse06_ev": 0.68, "bonds_of_the_added_C": "O at 1.29, Hf at 2.36, Hf at 2.43 Å", "new_bonds_between_anions": ["O26–C108 at 1.29 Å"], "other_minima": [{"uncorrected_energy_over_this_in_hse06_ev": 0.45, "unpaired_electrons": 2}, {"uncorrected_energy_over_this_in_hse06_ev": 0.8, "unpaired_electrons": 0}], "unpaired_electrons_tried_in_either_method": [0, 2], "starts": {"HSE06": 3, "r²SCAN": 21}, "largest_force_ev_per_angstrom": 0.015, "relaxed_positions_of_atoms_that_moved_over_0.15_angstrom": {"Hf3": [9.68, 10.45, 7.39], "Hf5": [10.05, 5.57, 10.2], "Hf7": [10.83, 1.79, 5.39], "Hf8": [9.3, 8.74, 10.59], "Hf9": [7.12, 6.76, 11.44], "Hf11": [2.65, 3.73, 5.81], "Hf13": [2.48, 6.37, 8.23], "Hf14": [11.52, 7.64, 6.9], "O19": [6.65, 9.58, 6.13], "O26": [-0.65, 7.92, 8.59], "O27": [6.87, 6.98, 6.02], "O28": [11.46, 9.64, 6.51], "O34": [4.62, 9.59, 8.15], "O35": [9.95, 5.31, 8.17], "O36": [4.2, 11.33, 3.74], "O37": [10.99, 6.59, 5.43], "O39": [0.89, 3.47, 1.15], "O40": [9.45, 10.12, 9.26], "O42": [8.48, 6.99, 9.95], "O43": [3.44, 5.28, 9.53], "O46": [4.16, 9.11, 5.63], "O47": [5.08, 6.22, 3.12], "O48": [0.91, 9.24, 3.84], "O49": [2.6, 8.18, 9.08], "O50": [3.04, 7.25, 4.27], "O53": [9.59, 2.72, 8.34], "O54": [4.6, -0.01, 0.88], "O57": [1.04, 2.47, 5.7], "O58": [3.25, 9.46, 2.1], "O61": [1.95, 7.86, 6.51], "O67": [1.76, 5.07, 6.92], "O72": [9.72, 1.26, 10.43], "O73": [8.42, 0.16, 6.53], "O74": [10.69, 3.74, 10.44], "O76": [9.04, 8.63, 6.55], "O81": [11.06, 0.55, 6.99], "O83": [1.86, 11.34, 5.26], "O87": [11.51, 4.8, 3.71], "O89": [2.17, 1.18, 2.83], "Si90": [3.38, 7.72, 5.77], "Si93": [11.27, 3.72, 2.53], "Si94": [9.32, 4.02, 7.43], "Si98": [3.18, 9.67, 9.0], "Si102": [3.52, 5.93, 3.29], "Si106": [3.06, 0.77, 4.09], "Si107": [10.56, 2.37, 9.61], "C108": [11.69, 6.82, 9.04]}}, {"charge": "+1", "unpaired_electrons": 1, "carriers": "on or beside the defect", "lowest_of_the_charges_tried_at_fermi_levels": "above 2.65 eV and below 3.22 eV", "formation_energy_in_r2scan_ev": 6.17, "correction_included_in_hse06_ev": 0.15, "bonds_of_the_added_C": "O at 1.40, Hf at 2.20, Hf at 2.25, Hf at 2.25 Å", "new_bonds_between_anions": ["O26–C108 at 1.40 Å"], "atoms_with_most_spin": [{"atom": "C108", "spin": 0.64}, {"atom": "O26", "spin": 0.14, "from_the_added_atom_angstrom": 1.4, "bonds": "C at 1.40, Hf at 2.13, Hf at 2.31 Å"}], "other_minima": [{"uncorrected_energy_over_this_in_hse06_ev": 0.12, "unpaired_electrons": 1}], "unpaired_electrons_tried_in_either_method": [1, 3], "starts": {"HSE06": 2, "r²SCAN": 23}, "largest_force_ev_per_angstrom": 0.011, "relaxed_positions_of_atoms_that_moved_over_0.15_angstrom": {"Hf3": [9.67, 10.38, 7.39], "Hf5": [10.14, 5.66, 10.04], "Hf7": [10.77, 1.72, 5.45], "Hf8": [9.37, 8.73, 10.57], "Hf14": [11.44, 7.46, 7.08], "O24": [10.46, 7.04, 11.57], "O26": [-0.57, 8.01, 8.77], "O37": [10.99, 6.58, 5.46], "O39": [0.89, 3.45, 1.21], "O40": [9.39, 10.16, 9.26], "O57": [0.98, 2.45, 5.73], "O61": [1.88, 7.8, 6.59], "O73": [8.5, 0.17, 6.46], "O81": [11.09, 0.45, 7.03], "C108": [11.83, 6.81, 9.21]}}, {"charge": "0", "unpaired_electrons": 0, "carriers": "on or beside the defect", "lowest_of_the_charges_tried_at_fermi_levels": "above 3.22 eV and below 3.24 eV", "formation_energy_in_r2scan_ev": 8.63, "bonds_of_the_added_C": "O at 1.52, Hf at 2.08, Hf at 2.15, Hf at 2.26 Å", "new_bonds_between_anions": ["O67–C108 at 1.52 Å"], "other_minima": [{"uncorrected_energy_over_this_in_hse06_ev": 0.4, "unpaired_electrons": 2}], "unpaired_electrons_tried_in_either_method": [0, 2], "starts": {"HSE06": 3, "r²SCAN": 22}, "largest_force_ev_per_angstrom": 0.027, "relaxed_positions_of_atoms_that_moved_over_0.15_angstrom": {"Hf5": [10.5, 5.7, 9.76], "Hf8": [9.41, 8.77, 10.41], "Hf11": [2.43, 3.72, 6.04], "Hf13": [2.72, 6.52, 8.44], "Hf14": [11.52, 7.46, 7.13], "O24": [10.82, 7.08, 11.3], "O26": [-0.93, 8.52, 8.31], "O35": [9.67, 5.32, 7.95], "O36": [4.18, 11.32, 3.84], "O40": [8.97, 10.31, 9.3], "O46": [4.12, 9.17, 5.73], "O49": [2.8, 8.25, 9.33], "O53": [9.68, 2.65, 8.18], "O58": [3.38, 9.42, 2.11], "O61": [1.99, 7.9, 6.7], "O62": [2.88, 4.72, 4.38], "O63": [3.57, 2.02, 4.99], "O67": [1.51, 5.09, 7.23], "O68": [7.86, 4.66, 0.26], "O74": [10.64, 3.83, 10.29], "O76": [8.93, 8.64, 6.45], "O88": [7.64, 4.14, 6.88], "Si90": [3.33, 7.78, 5.85], "Si94": [9.19, 3.95, 7.33], "C108": [12.25, 5.86, 8.53]}}, {"charge": "−1", "unpaired_electrons": 1, "carriers": "on or beside the defect", "lowest_of_the_charges_tried_at_fermi_levels": "above 3.24 eV and below 4.02 eV", "formation_energy_in_r2scan_ev": 10.98, "correction_included_in_hse06_ev": 0.17, "bonds_of_the_added_C": "Hf at 2.17, Hf at 2.20, Hf at 2.22, Hf at 2.38 Å", "atoms_with_most_spin": [{"atom": "C108", "spin": 0.74}], "other_minima": [{"uncorrected_energy_over_this_in_hse06_ev": 0.27, "unpaired_electrons": 1}, {"uncorrected_energy_over_this_in_hse06_ev": 2.19, "unpaired_electrons": 1, "carriers": "some trapped elsewhere in the film"}], "unpaired_electrons_tried_in_either_method": [1], "starts": {"HSE06": 3, "r²SCAN": 18}, "largest_force_ev_per_angstrom": 0.025, "relaxed_positions_of_atoms_that_moved_over_0.15_angstrom": {"Hf3": [9.78, 10.06, 7.66], "Hf5": [10.31, 6.09, 9.77], "Hf7": [10.52, 1.48, 5.88], "Hf14": [11.46, 7.33, 7.16], "Hf16": [1.48, 0.94, 7.65], "O26": [0.63, 6.54, 8.7], "O29": [9.86, 3.49, 5.73], "O35": [10.06, 5.51, 7.7], "O37": [11.09, 6.66, 5.35], "O39": [0.86, 3.5, 1.07], "O42": [8.41, 7.05, 9.93], "O46": [4.09, 9.1, 5.78], "O51": [5.32, 6.05, 11.27], "O53": [9.89, 2.78, 8.03], "O57": [0.86, 2.3, 5.94], "O60": [11.12, 0.14, 1.57], "O61": [1.94, 7.77, 6.72], "O68": [7.67, 4.68, 0.28], "O71": [0.57, 2.07, 8.99], "O72": [9.76, 1.57, 10.37], "O74": [10.56, 4.11, 10.11], "O77": [10.88, 2.26, 3.04], "O78": [10.89, 11.41, 4.76], "O79": [7.39, 8.84, 11.53], "O81": [11.14, 0.22, 7.37], "O82": [8.79, 1.63, 4.33], "O84": [9.86, 4.32, 1.67], "O87": [11.41, 4.81, 3.6], "O89": [2.09, 1.18, 2.93], "Si93": [11.18, 3.74, 2.41], "Si94": [9.44, 4.14, 7.19], "C108": [10.39, 8.26, 8.81]}}, {"charge": "−2", "unpaired_electrons": 0, "lowest_of_the_charges_tried_at_fermi_levels": "above 4.02 eV", "formation_energy_in_r2scan_ev": 14.18, "correction_included_in_hse06_ev": 0.7, "bonds_of_the_added_C": "Hf at 2.10, Hf at 2.12, Hf at 2.17, Hf at 2.42 Å", "unpaired_electrons_tried_in_either_method": [0], "starts": {"HSE06": 1, "r²SCAN": 10}, "largest_force_ev_per_angstrom": 0.01, "relaxed_positions_of_atoms_that_moved_over_0.15_angstrom": {"Hf3": [9.76, 10.02, 7.68], "Hf5": [10.34, 6.14, 9.82], "Hf7": [10.51, 1.49, 5.89], "Hf8": [9.04, 9.0, 10.37], "Hf9": [7.11, 6.69, 11.48], "Hf16": [1.45, 0.95, 7.67], "O24": [10.76, 6.73, 11.65], "O26": [0.63, 6.51, 8.67], "O31": [7.44, 4.04, 2.89], "O35": [10.04, 5.54, 7.74], "O37": [11.08, 6.66, 5.41], "O38": [9.5, 8.84, 1.12], "O39": [0.83, 3.5, 1.08], "O40": [8.56, 10.45, 9.22], "O42": [8.42, 6.99, 10.03], "O48": [0.97, 9.49, 3.67], "O51": [5.29, 6.03, 11.29], "O53": [9.87, 2.8, 8.05], "O56": [7.61, 8.2, 4.05], "O57": [0.86, 2.31, 5.95], "O60": [11.11, 0.15, 1.57], "O61": [1.93, 7.77, 6.73], "O68": [7.59, 4.6, 0.33], "O71": [0.55, 2.09, 9.01], "O72": [9.74, 1.58, 10.39], "O74": [10.54, 4.13, 10.14], "O76": [8.94, 8.65, 6.37], "O77": [10.91, 2.25, 3.09], "O78": [10.88, 11.43, 4.76], "O79": [7.27, 8.8, 11.56], "O81": [11.13, 0.24, 7.38], "O84": [9.8, 4.24, 1.73], "O85": [8.39, 2.13, 1.38], "O87": [11.39, 4.83, 3.61], "O89": [2.11, 1.2, 2.92], "Si93": [11.16, 3.74, 2.45], "Si94": [9.43, 4.16, 7.22], "Si96": [8.27, 3.81, 1.52], "Si107": [10.62, 2.66, 9.54], "C108": [10.37, 8.37, 8.87]}}]}